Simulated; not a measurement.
{"property": "formation energy and charge levels of a defect in a 2D semiconductor or insulator", "host": "monolayer SnSe (puckered)", "formula": "SnSe", "defect": "In on a site of Sn beside a vacancy on a site of Se", "symbol": "In_Sn–v_Se", "series": ["Atoms on a site of Sn, beside a vacancy on a site of Se, in monolayer SnSe, with what is put in changing", "Monolayers with In on the site of a cation beside a vacancy on the site of an anion, with the host changing"], "method": "Plane-wave PAW DFT in our DFT code, on a free-standing monolayer that repeats only in its plane, with no symmetry and no vibrations. r²SCAN+rVV10 made 89 rough relaxations in a cell of 48 sites at one k-point, from different sites, remade bonds, random moves and net spins, and from the lowest neutral shapes among 120 relaxations in a learned potential. The search had no starts from the learned potential PET-MAD. In 3,051 other cases its starts gave a neutral form over 0.1 eV (4% of a typical gap) below the other first starts' in 1.0%, and such a form of another defect in 2.4%. That test covered only neutral states. r²SCAN+rVV10 relaxed the lowest few at each charge in the main cell of 100 sites at Γ, and HSE06, which has no dispersion here, relaxed the lowest few of those, and each charge's shape at the next. r²SCAN+rVV10 also tried HSE06's lowest. rev-vdW-DF2 relaxed only r²SCAN+rVV10's lowest, or failing that HSE06's. Each of these three functionals has its own lattice, which is held. Forces were brought under 0.025 eV/Å. The charges from −2 to +2 were tried. The screened hybrid is a single point on HSE06's structure. It is r²SCAN with a share of exact exchange that follows the sheet's calculated screening, from 7% at short range to 100% at long range. Spin–orbit coupling is only in the values that name it, which are single points with any moment along the normal. Each listed charge's lowest state in the main cell was tested by our DFT code's search for lower electronic states. A charged cell is corrected to a lone defect by our own form of the dielectric-slab correction (after Komsa and others, Phys. Rev. X 4, 031044), with r²SCAN+rVV10's static polarisabilities and the far atoms' potentials.", "lab_check_and_known_error": "This kind missed its lab check for levels, sites and ionisation energies, and passed it for the type of doping. The levels were measured by tunnelling in Mo and W dichalcogenides on substrates, while these sheets are free, and are themselves uncertain by 0.1 to 0.35 eV. With spin–orbit shifts added, HSE06's one-electron levels missed 21 measured depths by 0.30 eV on average (14% of the gap, against a mark of 10%), mostly by being shallower, and ordered 87% of clearly different pairs rightly. Its charge transition levels missed 12 by 0.29 eV (15%), the screened hybrid's by 0.27 (14%), and both ordered only 55% rightly. HSE06 had the measured type of doping in 24 of 26 cases, and the site, shape or spin in 10 of 14, some of them measured on thicker crystals, and two hosts' ionisation energies missed by 3% on average. Before doubtful measurements were set aside those were 25 of 29, 10 of 15 and, for three hosts, 6%. No formation energy was checked against a measurement. In r²SCAN+rVV10, and mostly in Mo and W dichalcogenides, a cell about twice as large moved formation energies and levels by 0.02 eV on average (under 1% of the mean energy or gap), though a shallow carrier's can move by 0.2. In that functional VASP repeated 49 formation energies to 0.02 eV on average (0.7% of their mean size), and 99 levels to under 0.01 eV (0.3% of the gap). In 59 cases from across this kind, a search with three times the starts found an HSE06 state that was over 0.1 eV lower (4% of a typical gap) at 10 of 195 charges, by up to 0.85 eV, though at none in a Mo or W dichalcogenide.", "definitions": "A defect counts as named while its guests stay near their sites and no other atom leaves its own by most of a bond. Other defects of the same atoms, such as swaps, weren't searched in full. Charge transition levels are thermodynamic, between the lowest shapes and spins found at each charge, and include the weakly screened energy of charging a sheet in vacuum. Of the band gaps, only the screened hybrid's and G₀W₀'s have that energy too, so a level just beyond another method's edge (a negative depth) can be inside a free sheet's gap. The screened hybrid's depths can be a few tenths of an eV too large, as its gap is mostly wider than G₀W₀'s and lacks spin–orbit coupling. A substrate or a dielectric would narrow the gap, and make donors and acceptors shallower. A carrier spreads over the cell if its mean weight on the outer half of the atoms is over 60% of that on all. A charge that is only such a carrier isn't counted, and a method that doesn't hold a charge has no value for its levels. A defect that is positive at mid-gap acts as a donor, and one that is negative as an acceptor, while a neutral one may still be a deep trap. There two charges are given where a level lies within 0.1 eV, and a neutral defect's spread carrier counts as given up. The screening length is 2π times the in-plane polarisability. One-electron levels are Kohn–Sham eigenvalues above that method's valence band, aligned by the far atoms with no charge correction. They're among the ten bands on either side of the last filled one, less those that spread over the cell. Without spin or spin–orbit coupling each holds two electrons. HSE06's solid reservoirs have r²SCAN+rVV10's cells, which are scaled to its own minimum unless they hold layers, chains or molecules. In a limit that is rich in one of the host's elements, the monolayer sets the other's, and no further compound is considered. A method in which the monolayer is unstable against its elements has no such limits. Heights count from the bent sheet, and nearest atoms are in Å from the defect's middle, with z along the normal. Moments are Hirshfeld's. A small v is a vacancy.", "notes": ["In_Sn–v_Se(+2) fits the model of its charge poorly, so its correction is less sure.", "In_Sn–v_Se(0) is counted, in r²SCAN+rVV10 and the runs that start from it, with another shape. There: One In lies 0.12 Å outwards and 0.11 Å sideways from a site of Sn, with 2 Se at 2.91 and 3.00 Å. A site of Se is empty, and around it Sn–Sn is 3.25 Å, against 4.23 Å in the perfect sheet. The two sites are 2.82 Å apart. The sheet bends by 0.1 Å across the cell.", "In_Sn–v_Se(0) ended with another shape in rev-vdW-DF2 than it started with.", "In_Sn–v_Se(-1) is counted, in r²SCAN+rVV10 and the runs that start from it, with another shape. There: One Sn lies 0.23 Å outwards and 1.22 Å sideways from a site of Se, with 1 Se at 2.77 Å, 1 In at 2.92 Å and 1 Sn at 3.18 Å. One In lies 0.51 Å inwards and 0.55 Å sideways from a site of Sn, with 2 Se at 2.70 and 2.75 Å and 1 Sn at 2.92 Å. A site of Sn is empty, and around it Se–Se is 3.84 Å, against 3.90 Å in the perfect sheet. The sheet bends by 0.2 Å across the cell.", "In_Sn–v_Se(-1) ended with another shape in rev-vdW-DF2 than it started with.", "In the screened hybrid the charge +2 is stable over less than 0.15 eV, which is within the method's error.", "In the screened hybrid the charge -2 is stable over less than 0.15 eV, which is within the method's error."], "host_values": {"lattice_constants_Å": {"HSE06": [4.196, 4.51], "r²SCAN+rVV10": [4.168, 4.492], "rev-vdW-DF2": [4.267, 4.393]}, "bonds_in_HSE06_Å": {"Sn–Se": [2.69, 2.82]}, "band_gap_eV": {"HSE06": 1.6, "screened hybrid": 2.19, "r²SCAN+rVV10": 1.39, "rev-vdW-DF2": 1.01, "r²SCAN+rVV10 with spin–orbit coupling": 1.3, "G₀W₀ from r²SCAN, on HSE06's structure": 2.22}, "valence_band_from_the_vacuum_eV": {"HSE06": -4.77, "screened hybrid": -5.08, "r²SCAN+rVV10": -4.65, "rev-vdW-DF2": -4.53, "r²SCAN+rVV10 with spin–orbit coupling": -4.64}, "static_screening_length_in_r²SCAN+rVV10_Å": 116.7, "carriers_trapped_by_the_perfect_sheet": {"about": "In the same cells and methods, the sheet with no defect was searched for a pair of holes or of electrons that traps itself, from joined atoms and broken bonds, and in HSE06 for a single carrier, from a few distortions. A positive depth means that they are lower trapped than in the band, and a negative one that the state is metastable. No barrier to trapping was calculated, and none of this was checked against a measurement.", "states": [{"carriers": "two electrons", "structure_in_HSE06": "Of the host's atoms, these have drawn together: Se–Sn from 3.37 to 2.87 Å, Se–Sn from 3.37 to 2.95 Å and Sn–Sn from 4.20 to 3.13 Å. Of the host's atoms, these have drawn apart: Se–Sn from 2.82 to 3.43 Å (×2). The sheet bends by 0.4 Å across the cell.", "transition": "(0/-2)", "below_the_conduction_band_eV": {"HSE06": -0.22, "screened hybrid": 0.1, "r²SCAN+rVV10": -0.31}}]}, "formation_energy_eV_per_formula_unit": {"HSE06": -0.79, "r²SCAN+rVV10": -0.65, "rev-vdW-DF2": -0.69}}, "formation_energy_when_neutral_eV": {"caution": "Some of these results are doubtful; see the notes after them.", "from solid In (I4/mmm), α-Sn and solid Se (P3_121)": {"HSE06": 2.06, "r²SCAN+rVV10": 2.05, "rev-vdW-DF2": 1.85}, "on the two limits": "They are lower bounds, since a guest's own compounds with the host's elements may form first, which can raise them by several eV.", "Sn-rich, with In from solid In (I4/mmm)": {"HSE06": 1.27, "r²SCAN+rVV10": 1.39, "rev-vdW-DF2": 1.16}, "Se-rich, with In from solid In (I4/mmm)": {"HSE06": 1.27, "r²SCAN+rVV10": 1.39, "rev-vdW-DF2": 1.16}, "notes_on_the_results": {"caution": ["At the charge 0, r²SCAN+rVV10 has another shape or spin than HSE06, and rev-vdW-DF2 starts from that."]}}, "energy_to_part_it_into_its_two_neutral_defects_eV": {"HSE06": 0.45, "r²SCAN+rVV10": 0.4, "rev-vdW-DF2": 0.42}, "charge_with_the_Fermi_level_at_mid_gap": {"HSE06": "0 or -1", "screened hybrid": "0 or -1", "r²SCAN+rVV10": "0 or -1", "rev-vdW-DF2": "+1 or 0 or -1"}, "charges_stable_within_the_gap": {"HSE06": [1, 0, -1], "screened hybrid": [2, 1, 0, -1, -2]}, "charge_transition_levels": [{"transition": "(+2/+1)", "from_the_vacuum_eV": {"HSE06": -5.09, "screened hybrid": -5.07, "r²SCAN+rVV10": -5.1, "r²SCAN+rVV10 with spin–orbit coupling": -5.1}, "above_the_valence_band_eV": {"HSE06": -0.31, "screened hybrid": 0.01, "r²SCAN+rVV10": -0.44, "r²SCAN+rVV10 with spin–orbit coupling": -0.45}, "below_the_conduction_band_eV": {"HSE06": 1.91, "screened hybrid": 2.18, "r²SCAN+rVV10": 1.83, "r²SCAN+rVV10 with spin–orbit coupling": 1.75}}, {"transition": "(+1/0)", "caution": "Some of these results are doubtful; see the notes after them.", "from_the_vacuum_eV": {"HSE06": -4.1, "screened hybrid": -4.17, "r²SCAN+rVV10": -4.13, "rev-vdW-DF2": -4.12, "r²SCAN+rVV10 with spin–orbit coupling": -4.15}, "above_the_valence_band_eV": {"HSE06": 0.67, "screened hybrid": 0.92, "r²SCAN+rVV10": 0.52, "rev-vdW-DF2": 0.42, "r²SCAN+rVV10 with spin–orbit coupling": 0.5}, "below_the_conduction_band_eV": {"HSE06": 0.93, "screened hybrid": 1.27, "r²SCAN+rVV10": 0.87, "rev-vdW-DF2": 0.59, "r²SCAN+rVV10 with spin–orbit coupling": 0.8}, "notes_on_the_results": {"caution": ["At the charge 0, r²SCAN+rVV10 has another shape or spin than HSE06, and rev-vdW-DF2 starts from that."]}}, {"transition": "(0/-1)", "from_the_vacuum_eV": {"HSE06": -3.96, "screened hybrid": -4.02, "r²SCAN+rVV10": -4.0, "rev-vdW-DF2": -3.99, "r²SCAN+rVV10 with spin–orbit coupling": -4.02}, "above_the_valence_band_eV": {"HSE06": 0.82, "screened hybrid": 1.06, "r²SCAN+rVV10": 0.66, "rev-vdW-DF2": 0.54, "r²SCAN+rVV10 with spin–orbit coupling": 0.63}, "below_the_conduction_band_eV": {"HSE06": 0.78, "screened hybrid": 1.13, "r²SCAN+rVV10": 0.73, "rev-vdW-DF2": 0.47, "r²SCAN+rVV10 with spin–orbit coupling": 0.68}, "notes_on_the_results": {"caution": ["At the charge 0, r²SCAN+rVV10 has another shape or spin than HSE06, and rev-vdW-DF2 starts from that. At the charge -1, r²SCAN+rVV10 has another shape or spin than HSE06, and rev-vdW-DF2 starts from that."]}}, {"transition": "(-1/-2)", "from_the_vacuum_eV": {"HSE06": -2.97, "screened hybrid": -3.05, "r²SCAN+rVV10": -3.02, "rev-vdW-DF2": -3.08, "r²SCAN+rVV10 with spin–orbit coupling": -3.03}, "above_the_valence_band_eV": {"HSE06": 1.81, "screened hybrid": 2.03, "r²SCAN+rVV10": 1.63, "rev-vdW-DF2": 1.46, "r²SCAN+rVV10 with spin–orbit coupling": 1.61}, "below_the_conduction_band_eV": {"HSE06": -0.21, "screened hybrid": 0.16, "r²SCAN+rVV10": -0.25, "rev-vdW-DF2": -0.44, "r²SCAN+rVV10 with spin–orbit coupling": -0.31}, "notes_on_the_results": {"caution": ["In HSE06 and the screened hybrid the perfect sheet's own level for trapped electrons is deeper than this one or within 0.2 eV of it, so in this step the defect holds them little better, if at all. At the charge -1, r²SCAN+rVV10 has another shape or spin than HSE06, and rev-vdW-DF2 starts from that."]}}], "agreement_of_the_methods": "HSE06, r²SCAN+rVV10 and rev-vdW-DF2 agree on the sign of the formation energy from the elements, and span 0.21 eV, or 10% of the largest. HSE06, screened hybrid, r²SCAN+rVV10 and rev-vdW-DF2 agree on its charge at mid-gap, though a level lies close to there. From the vacuum, the 3 functionals' (+2/+1) levels span 0.03 eV, or 2% of HSE06's gap. From the vacuum, the 4 functionals' (+1/0) levels span 0.07 eV, or 4% of HSE06's gap. From the vacuum, the 4 functionals' (0/-1) levels span 0.06 eV, or 4% of HSE06's gap. From the vacuum, the 4 functionals' (-1/-2) levels span 0.11 eV, or 7% of HSE06's gap.", "states": [{"charge": 2, "method": "HSE06", "net_spin_μB": 1, "structure": "One Sn lies 1.37 Å inwards and 0.22 Å sideways from a site of Sn, with 3 Se at 2.71, 2.77 and 2.80 Å. One In lies 0.27 Å inwards and 0.49 Å sideways from a site of Sn, with 3 Se at 2.68, 2.76 and 2.82 Å. A site of Se is empty. Of the host's atoms, these have drawn together: Se–Sn from 3.37 to 2.78 Å, Se–Sn from 3.37 to 2.89 Å and Se–Sn from 3.37 to 2.98 Å. Of the host's atoms, these have drawn apart: Se–Sn from 2.82 to 3.36 Å and Se–Sn from 2.82 to 3.81 Å. The sheet bends by 0.2 Å across the cell.", "largest_moments_μB": ["In 0.40", "Se 0.12", "Se 0.10", "Se 0.07", "Se 0.06"], "Bader_charges_e": ["Sn +0.79", "In +0.84"], "one_electron_levels_in_the_gap_eV": {"HSE06": ["0.02: up, filled, 53% on Se, 26% on Sn, 21% on In", "1.46: up, empty, 65% on Sn, 35% on Se", "0.81: down, empty, 44% on Se, 34% on In, 22% on Sn", "1.47: down, empty, 65% on Sn, 35% on Se"], "r²SCAN+rVV10 with spin–orbit coupling": ["0.50: empty", "1.10 (×2): empty"]}, "charge_correction_eV": 1.64, "nearest_atoms": ["Sn -0.76 -0.79 -0.01", "In 1.85 1.90 1.09", "Se 1.28 -2.29 -1.14", "Se -2.12 1.36 -1.18", "Se 1.66 1.96 -1.59", "Se 3.62 -0.21 1.31", "Se -2.61 -2.51 -1.00", "Se 3.61 4.10 1.12", "Sn -2.79 1.73 1.46", "Se -0.41 4.09 1.14", "Sn 1.53 -2.99 1.51", "Sn -2.71 -3.14 1.66", "Sn 3.74 3.82 -1.61", "Sn 3.57 -0.64 -1.38", "Sn -0.52 3.64 -1.55", "Sn 5.80 1.56 1.43"], "next_states_found": [{"higher_by_eV": {"HSE06": 0.05}, "net_spin_μB": 1, "structure": "One In lies 0.27 Å inwards and 0.49 Å sideways from a site of Sn, with 4 Se at 2.68, 2.76, 2.82 and 3.13 Å. A site of Se is empty, and around it Sn–Sn is 4.95 Å, against 4.20 Å in the perfect sheet. The two sites are 2.82 Å apart. Of the host's atoms, these have drawn together: Se–Sn from 3.37 to 2.81 Å, Se–Sn from 3.37 to 2.82 Å and Se–Sn from 3.37 to 2.85 Å. Of the host's atoms, these have drawn apart: Se–Sn from 2.82 to 3.36 Å and Se–Sn from 2.82 to 3.91 Å. The sheet bends by 0.2 Å across the cell."}]}, {"charge": 1, "method": "HSE06", "net_spin_μB": 0, "structure": "One In lies 0.23 Å outwards and 0.13 Å sideways from a site of Sn, with 3 Se at 3.02, 3.05 and 3.16 Å. A site of Se is empty, and around it Sn–Sn is 3.80 Å, against 4.20 Å in the perfect sheet. The two sites are 2.82 Å apart. Of the host's atoms, these have drawn together: Se–Sn from 3.37 to 2.83 Å. The sheet bends by 0.2 Å across the cell.", "Bader_charges_e": ["In +0.60"], "one_electron_levels_in_the_gap_eV": {"HSE06": ["1.19: empty, 65% on Sn, 32% on Se"], "r²SCAN+rVV10 with spin–orbit coupling": ["0.94 (×2): empty"]}, "charge_correction_eV": 0.4, "nearest_atoms": ["In 1.03 1.00 1.78", "Sn -0.92 -1.22 -0.22", "Se 0.86 1.04 -1.23", "Se 3.23 -1.07 1.37", "Se 3.05 3.38 1.31", "Sn -3.34 1.18 1.46", "Sn -3.06 -3.61 1.47", "Se -1.03 3.60 1.24", "Sn 1.03 -3.66 1.54", "Se -2.90 -2.94 -1.17", "Se 0.89 -3.04 -1.11", "Se -3.04 1.19 -1.21", "Sn 3.03 2.93 -1.34", "Sn 3.15 -1.31 -1.30", "Sn -0.99 3.08 -1.44"], "next_states_found": [{"higher_by_eV": {"HSE06": 0.04}, "net_spin_μB": 0, "structure": "One In lies 0.82 Å inwards and 1.00 Å sideways from a site of Sn, with 2 Se at 2.72 and 2.79 Å and 1 Sn at 3.09 Å. A site of Se is empty, and around it Sn–Sn is 4.44 Å, against 4.20 Å in the perfect sheet. The two sites are 2.82 Å apart. Of the host's atoms, these have drawn together: Se–Sn from 3.37 to 2.86 Å. The sheet bends by 0.3 Å across the cell."}]}, {"charge": 0, "method": "HSE06", "net_spin_μB": 1, "structure": "One In lies 0.08 Å outwards and 0.41 Å sideways from a site of Sn, with 2 Se at 2.92 and 3.04 Å. A site of Se is empty, and around it Sn–Sn is 3.98 Å, against 4.20 Å in the perfect sheet. The two sites are 2.82 Å apart. Of the host's atoms, these have drawn together: Se–Sn from 3.37 to 2.91 Å.", "largest_moments_μB": ["Sn 0.48", "In 0.08", "Sn 0.06", "Sn 0.06"], "Bader_charges_e": ["In +0.56"], "one_electron_levels_in_the_gap_eV": {"HSE06": ["0.46: up, filled, 61% on Sn, 32% on Se, 7% on In", "1.29: down, empty, 65% on Sn, 28% on Se, 8% on In"], "r²SCAN+rVV10 with spin–orbit coupling": ["0.19: filled", "0.76: empty"]}, "nearest_atoms": ["In 0.87 0.83 1.48", "Sn -0.87 -1.22 -0.90", "Se 1.21 1.38 -1.37", "Se 3.34 -0.93 1.23", "Sn -3.12 1.26 1.26", "Sn 1.14 -3.41 1.31", "Se 3.27 3.60 1.21", "Sn -2.91 -3.41 1.32", "Se -0.85 3.71 1.13", "Se -2.94 -3.02 -1.34", "Se 1.15 -3.06 -1.36", "Se -2.94 1.41 -1.40", "Sn 5.35 0.97 1.40", "Sn 3.26 3.21 -1.47"], "next_states_found": [{"higher_by_eV": {"HSE06": 0.01}, "net_spin_μB": 1, "structure": "One In lies 0.17 Å outwards and 0.11 Å sideways from a site of Sn, with 2 Se at 2.93 and 3.04 Å. A site of Se is empty, and around it Sn–Sn is 3.29 Å, against 4.20 Å in the perfect sheet. The two sites are 2.82 Å apart. The sheet bends by 0.1 Å across the cell."}]}, {"charge": -1, "method": "HSE06", "net_spin_μB": 0, "structure": "One In lies 0.13 Å outwards and 0.42 Å sideways from a site of Sn, with 2 Se at 2.87 and 3.01 Å. A site of Se is empty, and around it Sn–Sn is 3.22 Å, against 4.20 Å in the perfect sheet. The two sites are 2.82 Å apart. The sheet bends by 0.2 Å across the cell.", "Bader_charges_e": ["In +0.56"], "one_electron_levels_in_the_gap_eV": {"HSE06": ["0.31: filled, 72% on Sn, 26% on Se"], "r²SCAN+rVV10 with spin–orbit coupling": ["0.09 (×2): filled"]}, "charge_correction_eV": 0.46, "nearest_atoms": ["In 0.91 0.79 1.54", "Sn -2.52 0.36 1.10", "Sn -1.10 -1.10 -1.40", "Se 1.18 1.39 -1.26", "Se 3.38 -0.90 1.27", "Sn -2.93 -3.27 1.06", "Sn 1.10 -3.37 1.38", "Se 3.25 3.64 1.28", "Se -0.91 3.69 1.16", "Se 1.09 -2.95 -1.24", "Se -2.99 1.45 -1.34", "Sn 3.21 3.25 -1.39", "Sn 3.22 -1.14 -1.39", "Se -5.04 -0.89 1.04"], "next_states_found": [{"higher_by_eV": {"HSE06": 0.0}, "net_spin_μB": 0, "structure": "One Sn lies 0.18 Å outwards and 1.24 Å sideways from a site of Se, with 1 Se at 2.76 Å, 1 In at 2.93 Å and 1 Sn at 3.18 Å. One In lies 0.47 Å inwards and 0.60 Å sideways from a site of Sn, with 2 Se at 2.70 and 2.75 Å and 1 Sn at 2.93 Å. A site of Sn is empty, and around it Se–Se is 3.91 Å, against 3.95 Å in the perfect sheet. Of the host's atoms, these have drawn together: Se–Sn from 3.37 to 2.98 Å. The sheet bends by 0.2 Å across the cell."}, {"higher_by_eV": {"HSE06": 0.13}, "net_spin_μB": 0, "structure": "One In lies 0.12 Å outwards and 0.32 Å sideways from a site of Sn, with 2 Se at 2.89 and 3.02 Å. A site of Se is empty, and around it Sn–Sn is 4.23 Å, against 4.20 Å in the perfect sheet. The two sites are 2.82 Å apart. Of the host's atoms, these have drawn together: Se–Sn from 3.37 to 2.84 Å, Se–Sn from 3.37 to 2.89 Å, Se–Sn from 3.37 to 2.95 Å and Se–Sn from 3.37 to 2.96 Å. Of the host's atoms, these have drawn apart: Se–Sn from 2.82 to 3.29 Å, Se–Sn from 2.82 to 3.46 Å and Se–Sn from 2.82 to 3.60 Å."}]}, {"charge": -2, "method": "HSE06", "net_spin_μB": 1, "structure": "One Sn lies 0.21 Å outwards and 1.13 Å sideways from a site of Se, with 1 Se at 2.78 Å, 1 In at 3.09 Å and 2 Sn at 3.10 and 3.21 Å. One In lies 0.20 Å sideways from a site of Sn, with 2 Se at 2.84 and 3.01 Å and 1 Sn at 3.09 Å. A site of Sn is empty, and around it Se–Se is 3.85 Å, against 3.95 Å in the perfect sheet. Of the host's atoms, these have drawn together: Se–Sn from 3.37 to 2.94 Å. The sheet bends by 0.2 Å across the cell.", "largest_moments_μB": ["Sn 0.25", "In 0.24", "Sn 0.12"], "Bader_charges_e": ["Sn +0.19", "In +0.50"], "one_electron_levels_in_the_gap_eV": {"HSE06": ["0.14: up, filled, 64% on Sn, 34% on Se", "0.90: up, filled, 50% on Sn, 29% on Se, 21% on In", "0.20: down, filled, 70% on Sn, 29% on Se", "1.50: down, empty, 57% on Sn, 28% on Se, 15% on In"], "r²SCAN+rVV10 with spin–orbit coupling": ["0.13: filled", "0.18: filled", "0.81: filled", "1.26: empty"]}, "charge_correction_eV": 1.8, "nearest_atoms": ["Sn -0.57 -0.79 1.50", "In 2.31 0.33 1.45", "Se -1.60 0.56 -0.70", "Sn 0.31 -1.77 -1.30", "Se 2.48 0.83 -1.33", "Se 4.65 -1.54 1.23", "Sn -1.57 -3.82 1.19", "Se -3.98 -1.75 1.26", "Sn 2.40 -3.96 1.27", "Se 4.54 3.04 1.29", "Se -3.80 3.07 1.48", "Se 0.41 3.09 1.30", "Sn -3.64 2.48 -1.11", "Sn 0.31 2.50 -1.34", "Se 2.48 -3.66 -1.36", "Sn 4.50 2.70 -1.39", "Se -1.80 -3.73 -1.46", "Sn -5.88 0.24 1.53"]}], "lowest_neutral_shapes_of_the_search": [{"method": "r²SCAN+rVV10, roughly, in the small cell", "above_the_lowest_eV": 0.0, "net_spin_μB": 1, "structure": "One In lies 0.35 Å inwards and 1.09 Å sideways from a site of Sn, with 2 Se at 2.83 and 2.98 Å and 1 Sn at 3.20 Å. A site of Se is empty, and around it Sn–Sn is 4.41 Å, against 4.23 Å in the perfect sheet. The two sites are 2.81 Å apart. Of the host's atoms, these have drawn together: Se–Sn from 3.36 to 2.93 Å."}, {"method": "r²SCAN+rVV10, roughly, in the small cell", "above_the_lowest_eV": 0.01, "net_spin_μB": 1, "structure": "One In lies 0.72 Å sideways from a site of Sn, with 2 Se at 2.88 and 3.00 Å and 1 Sn at 3.35 Å. A site of Se is empty, and around it Sn–Sn is 4.02 Å, against 4.23 Å in the perfect sheet. The two sites are 2.81 Å apart. Of the host's atoms, these have drawn together: Se–Sn from 3.36 to 2.89 Å."}, {"method": "r²SCAN+rVV10, roughly, in the small cell", "above_the_lowest_eV": 0.02, "net_spin_μB": 1, "structure": "One In lies 0.11 Å outwards and 0.31 Å sideways from a site of Sn, with 2 Se at 2.89 and 2.98 Å. A site of Se is empty, and around it Sn–Sn is 3.49 Å, against 4.23 Å in the perfect sheet. The two sites are 2.82 Å apart."}], "run_times": ["r²SCAN+rVV10 single point in our DFT code (48 atoms): 23 s on 4 vCPUs (AMD EPYC).", "r²SCAN+rVV10 rough relaxations of the search, up to eight in turn, in our DFT code, 19 runs (47 atoms): 138 to 3,429 s each on 4 vCPUs (AMD EPYC 9755).", "relaxations with a learned potential, and not DFT (47 atoms): 8 s on one shared H100.", "r²SCAN+rVV10 single point in our DFT code, 7 runs (99 to 100 atoms): 43 to 262 s each on 16 vCPUs (AMD EPYC, AMD EPYC 9755).", "r²SCAN+rVV10 relaxation in our DFT code, 16 runs (99 atoms): 223 to 594 s each on 16 vCPUs (AMD EPYC 9755, Intel Xeon 6975P-C, Intel Xeon Platinum 8488C).", "HSE06 single point in our DFT code (100 atoms): 12 s on one H200.", "HSE06 relaxation in our DFT code, 22 runs (99 atoms): 13 to 38 s each on one H100.", "HSE06 search for a lower electronic state in our DFT code, 9 runs (99 atoms): 33 to 50 s each on one H100.", "r²SCAN+rVV10 search for a lower electronic state in our DFT code, 8 runs (99 atoms): 268 to 589 s each on 16 vCPUs (AMD EPYC 9755).", "screened hybrid single point in our DFT code (100 atoms): 36 s on one H200.", "screened hybrid single point with a search for a lower electronic state in our DFT code, 5 runs (99 atoms): 48 to 149 s each on one H100.", "rev-vdW-DF2 single point in our DFT code (100 atoms): 33 s on 16 vCPUs (AMD EPYC).", "rev-vdW-DF2 relaxation with a search for a lower electronic state in our DFT code, 5 runs (99 atoms): 122 to 608 s each on 16 vCPUs (AMD EPYC 9755).", "r²SCAN+rVV10 spin–orbit single point in our DFT code (100 atoms): 15 s on one H200.", "r²SCAN+rVV10 spin–orbit single point with a search for a lower electronic state in our DFT code, 5 runs (99 atoms): 13 to 35 s each on one H100."]}